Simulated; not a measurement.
{"material": "amorphous SiO₂/largely crystalline HfO₂ with an oxide layer of 50% Dy and 50% Nd", "family": "dipole layers between amorphous silica and largely crystalline hafnia", "design": {"dopant": "Dy", "codopant": "Nd", "share": 50}, "added_cations_1e14_per_cm2": {"Dy": 3.63, "Nd": 3.63}, "method": "Learned potentials made this structure. NEP89 quenched the two films, and PET-MAD relaxed them, and then, with every mass set to 25 u, melted the middle of the stack at 5000 K, held it at 3200 K for 4.5 ps, cooled it to 1400 K in 9 ps and then to 100 K, and relaxed it. r²SCAN in our DFT code at 500 eV (PAW, Γ point, dipole correction) then relaxed it for up to 12 steps, towards 0.12 eV/Å. Atoms tagged 0 stayed where the potentials put them, and those tagged 2 moved as one body. The undoped stacks' and crystalline oxides' values were calculated beforehand in our DFT code, with the same PAW files. A threshold shift is the vacuum step of a blank, which is the same stack with a layer of HfO₂, less this stack's. The learned potential is poor for open 4f shells, so it melted Y in place of Dy, and only the DFT relaxation tells the two apart. There Dy is trivalent, with its 4f electrons held in the core, so their levels are left out of the gap. The learned potential is poor for open 4f shells, so it melted La in place of Nd, and only the DFT relaxation tells the two apart. There Nd is trivalent, with its 4f electrons held in the core, so their levels are left out of the gap.", "check_against_measurements": "This method missed its check: for six elements, differences between mean shifts were 0.32 V off, where 0.25 was allowed and predicting no change gives 0.44. That supports a large change's direction, and not its size. The other quantities are unchecked. Measured with Dy alone, in other stacks: about −0.25 V from a 1 nm cap, of which an unknown share reached the interface (Van Elshocht et al., Journal of Vacuum Science and Technology B 27, 209, 2009). No measured shift was compared for Nd.", "limits": "There is no silicon channel, gate metal or fixed charge, and the layer was put at the interface by hand. The potentials have no explicit long-range electrostatics. PET-MAD's energies favour large dipoles more than r²SCAN's do, so it probably exaggerates differences between layers. The slab's free faces can set its gap. The melt's height is fixed by an assumed volume for each oxide, which the added thickness mostly repeats.", "note": "This is one small glass. Its step scatters from glass to glass by 0.6 to 1.2 V, depending on the layer, so only the mean of many is a prediction. A state's shares are as our DFT code divides it among the atoms, and another division would give other shares.", "caution": "Some of these results are doubtful; see the notes after them.", "zero_of_the_shifts": "The blank only adds HfO₂ to HfO₂, which should shift nothing, yet its vacuum step lies 0.26 ± 0.05 V from that of the stack with no layer, for an unknown cause. So the zero of these shifts is unsure by about that much, and those from the blank were mostly more negative than the measured ones.", "threshold_shift_of_all_cells_V": {"mean": -0.592, "standard_error": 0.069, "cells": 128, "mean_from_the_stack_with_no_layer": -0.327}, "r2SCAN": {"vacuum_step_hafnia_less_silica_eV": -1.252, "slab_gap_eV": 4.006, "highest_filled_state_shares": {"O": 0.94, "Si": 0.0, "Hf": 0.01, "Nd": 0.03, "Dy": 0.01}, "lowest_empty_state_shares": {"O": 0.4, "Si": 0.0, "Hf": 0.6, "Nd": 0.0, "Dy": 0.0}, "threshold_shift_V": -0.086, "largest_force_left_eV_per_angstrom": 0.124, "dopants": {"Dy": {"effective_coordination_number": 5.37, "oxygen_bond_angstrom": 2.285, "share_of_its_oxygens_on_Si": 0.37, "share_of_its_oxygens_on_Hf": 0.58}, "Nd": {"effective_coordination_number": 5.22, "oxygen_bond_angstrom": 2.373, "share_of_its_oxygens_on_Si": 0.53, "share_of_its_oxygens_on_Hf": 0.35}}, "Si_O_Si_bridges": 43, "oxygens_on_one_Si": 10, "O_O_bonds": 0}, "structure_from_the_learned_potentials": {"cell_angstrom": [10.5, 10.5, 30.0], "elements": "O Si O O O O Si O O O Si O O O Si O O Si O Si O Si O O O Si O Si Si O Si Si O O O O Si O O O O O Si O O O O O Si Si Si Si O O O O O O O O Si O O Si Si Si O O Si O Si O Hf O O O Hf Hf Hf O O O Hf Hf O O O Hf Hf O O Hf O O O O Hf O O Hf Hf Hf O O O O O O Hf O Hf O O O O O Hf O Hf Hf O Hf O Hf O O O O O O Hf O Hf O O O O O Hf Hf O O O O Nd O Nd Dy Dy O O O O O O Nd O Nd O Dy O O Dy O", "tags": "10101111011001011011101010001011110111000010000100101010010000010110110022222221112212211212111112211222112221112121212121212121221122121211121111111111111111111111", "positions_angstrom": [[7.274, 1.754, 11.934], [9.276, 6.598, 9.085], [9.264, 2.228, 10.391], [2.996, 5.014, 5.368], [5.555, 9.476, 17.197], [8.859, 8.02, 13.104], [8.147, 5.423, 14.708], [8.4, 3.903, 15.195], [1.563, 6.036, 7.099], [8.992, 6.466, 10.705], [0.21, 2.956, 10.426], [9.256, 2.443, 7.653], [2.486, 1.594, 9.093], [5.51, 10.097, 10.927], [8.118, 1.306, 7.542], [7.477, 8.796, 15.456], [5.071, 6.336, 12.714], [5.619, 5.34, 8.639], [1.144, 1.85, 11.157], [2.662, 1.468, 10.683], [5.835, 1.608, 14.322], [3.418, 9.474, 7.622], [2.938, 10.484, 11.45], [8.483, 7.932, 8.567], [4.056, 7.913, 10.985], [4.455, 5.193, 6.071], [5.246, 6.572, 5.709], [1.819, 4.564, 6.436], [6.862, 9.433, 11.546], [4.248, 5.209, 7.729], [4.03, 9.511, 10.716], [1.049, 4.869, 12.652], [3.396, 6.337, 14.677], [0.292, 6.333, 12.805], [0.328, 7.123, 9.032], [6.666, 7.833, 11.316], [8.842, 8.24, 14.792], [2.632, 5.197, 12.401], [0.644, 3.569, 8.94], [4.739, 2.2, 7.785], [10.146, 8.079, 6.658], [4.772, 8.794, 7.047], [9.211, 6.607, 12.324], [6.522, 4.073, 8.12], [7.016, 1.912, 6.508], [3.622, 9.763, 9.225], [6.17, 6.789, 8.167], [3.703, 2.442, 11.358], [5.922, 2.996, 7.029], [5.887, 7.631, 6.794], [7.965, 1.263, 10.504], [8.675, 8.676, 7.141], [10.151, 9.007, 15.299], [8.685, 10.321, 7.19], [0.262, 4.254, 11.377], [0.257, 4.085, 6.333], [2.465, 3.141, 6.957], [8.314, 5.47, 13.061], [2.119, 8.528, 7.476], [7.323, 1.287, 8.956], [10.026, 3.853, 7.786], [3.101, 0.407, 6.889], [5.366, 3.873, 5.769], [5.323, 6.901, 11.24], [0.922, 7.451, 7.538], [7.101, 1.046, 13.443], [8.342, 1.134, 14.503], [9.201, 5.213, 8.187], [3.89, 5.473, 13.417], [5.424, 5.617, 10.228], [3.167, 1.871, 7.637], [7.318, 8.254, 6.304], [9.718, 2.359, 23.102], [8.364, 9.363, 24.563], [3.113, 5.859, 24.572], [8.363, 5.858, 24.564], [9.731, 5.858, 23.095], [7.062, 4.106, 24.201], [9.731, 9.36, 23.094], [9.118, 5.857, 20.864], [4.22, 2.374, 20.964], [4.172, 7.695, 18.982], [1.816, 7.608, 24.202], [7.068, 7.609, 24.194], [3.518, 2.905, 16.119], [8.305, 0.623, 22.612], [5.914, 2.361, 24.63], [0.266, 2.282, 18.965], [8.215, 7.716, 20.463], [3.055, 4.101, 22.621], [1.679, 3.916, 18.686], [1.809, 0.611, 24.209], [9.535, 3.942, 18.904], [4.214, 9.396, 20.935], [6.673, 4.456, 19.381], [1.601, 1.136, 14.644], [5.498, 9.332, 19.261], [0.661, 2.359, 24.632], [5.584, 4.106, 22.817], [5.597, 2.321, 19.166], [2.798, 4.019, 20.504], [4.479, 5.859, 23.1], [0.335, 4.106, 22.819], [5.923, 5.864, 24.622], [4.138, 3.946, 18.913], [9.502, 2.288, 20.922], [3.068, 7.611, 22.618], [5.583, 0.613, 22.818], [4.467, 2.36, 23.109], [1.734, 5.826, 20.512], [2.882, 0.626, 20.511], [4.283, 5.818, 20.891], [5.924, 9.358, 24.624], [1.435, 5.742, 16.847], [5.594, 7.611, 22.806], [9.509, 0.536, 18.937], [7.062, 0.612, 24.201], [6.842, 0.479, 18.851], [4.478, 9.361, 23.102], [0.3, 9.379, 19.383], [3.105, 2.362, 24.59], [2.782, 7.637, 20.453], [8.306, 4.1, 22.613], [8.294, 3.961, 20.471], [0.672, 5.862, 24.626], [1.584, 0.435, 18.815], [3.112, 9.362, 24.574], [4.266, 0.679, 18.988], [0.335, 0.613, 22.818], [3.054, 0.623, 22.623], [5.272, 5.873, 19.094], [1.506, 7.862, 18.829], [1.81, 4.106, 24.208], [8.355, 2.361, 24.581], [1.682, 9.39, 20.867], [0.346, 7.61, 22.809], [6.221, 2.34, 17.238], [8.318, 7.611, 22.608], [8.14, 0.587, 20.471], [2.955, 4.46, 17.154], [9.492, 9.378, 20.987], [0.671, 9.356, 24.625], [6.668, 7.339, 19.218], [4.645, 5.644, 17.142], [1.388, 7.468, 15.295], [9.455, 7.834, 18.916], [2.558, 0.562, 16.617], [5.979, 3.624, 15.523], [7.123, 0.311, 16.606], [9.116, 6.634, 15.282], [1.666, 2.308, 20.594], [6.975, 9.367, 20.722], [8.122, 10.14, 10.784], [4.555, 4.098, 13.885], [0.978, 3.874, 13.908], [5.164, 7.692, 15.764], [3.033, 8.926, 15.83], [3.324, 2.155, 13.57], [6.632, 5.758, 15.183], [10.249, 2.341, 14.966], [6.992, 2.287, 20.617], [6.823, 9.954, 13.084], [0.3, 5.905, 18.796], [0.425, 2.085, 16.982]]}, "structure_after_r2SCAN": {"cell_angstrom": [10.5, 10.5, 30.0], "elements": "O Si O O O O Si O O O Si O O O Si O O Si O Si O Si O O O Si O Si Si O Si Si O O O O Si O O O O O Si O O O O O Si Si Si Si O O O O O O O O Si O O Si Si Si O O Si O Si O Hf O O O Hf Hf Hf O O O Hf Hf O O O Hf Hf O O Hf O O O O Hf O O Hf Hf Hf O O O O O O Hf O Hf O O O O O Hf O Hf Hf O Hf O Hf O O O O O O Hf O Hf O O O O O Hf Hf O O O O Nd O Nd Dy Dy O O O O O O Nd O Nd O Dy O O Dy O", "tags": "10101111011001011011101010001011110111000010000100101010010000010110110022222221112212211212111112211222112221112121212121212121221122121211121111111111111111111111", "positions_angstrom": [[7.328, 1.706, 11.853], [9.276, 6.598, 9.085], [9.432, 1.942, 10.344], [2.996, 5.014, 5.368], [5.534, 9.057, 16.984], [8.907, 8.018, 13.096], [8.031, 5.358, 14.619], [8.277, 3.822, 15.032], [1.563, 6.036, 7.099], [8.976, 6.483, 10.689], [0.247, 2.887, 10.407], [9.256, 2.443, 7.653], [2.486, 1.594, 9.093], [5.578, 9.994, 10.711], [8.118, 1.306, 7.542], [7.37, 8.64, 15.279], [4.98, 6.089, 12.665], [5.619, 5.34, 8.639], [1.343, 2.003, 11.224], [2.82, 1.509, 10.658], [5.509, 1.764, 13.879], [3.418, 9.474, 7.622], [3.025, 10.516, 11.448], [8.483, 7.932, 8.567], [4.052, 7.898, 11.058], [4.455, 5.193, 6.071], [5.246, 6.572, 5.709], [1.819, 4.564, 6.436], [6.842, 9.351, 11.493], [4.248, 5.209, 7.729], [4.052, 9.489, 10.704], [0.904, 4.766, 12.588], [3.105, 6.593, 14.3], [0.222, 6.241, 12.804], [0.328, 7.123, 9.032], [6.636, 7.733, 11.413], [8.802, 8.137, 14.778], [2.493, 4.996, 12.249], [0.644, 3.569, 8.94], [4.739, 2.2, 7.785], [10.146, 8.079, 6.658], [4.772, 8.794, 7.047], [9.172, 6.599, 12.304], [6.522, 4.073, 8.12], [7.016, 1.912, 6.508], [3.622, 9.763, 9.225], [6.17, 6.789, 8.167], [3.906, 2.426, 11.312], [5.922, 2.996, 7.029], [5.887, 7.631, 6.794], [8.019, 1.15, 10.469], [8.675, 8.676, 7.141], [10.048, 8.903, 15.461], [8.685, 10.321, 7.19], [0.025, 4.173, 11.357], [0.257, 4.085, 6.333], [2.465, 3.141, 6.957], [8.192, 5.501, 12.986], [2.119, 8.528, 7.476], [7.323, 1.287, 8.956], [10.026, 3.853, 7.786], [3.101, 0.407, 6.889], [5.366, 3.873, 5.769], [5.282, 6.827, 11.276], [0.922, 7.451, 7.538], [6.834, 1.04, 13.304], [7.936, 1.082, 14.514], [9.201, 5.213, 8.187], [3.64, 5.444, 13.333], [5.393, 5.599, 10.211], [3.167, 1.871, 7.637], [7.318, 8.254, 6.304], [9.288, 1.914, 22.703], [7.933, 8.918, 24.163], [2.682, 5.414, 24.173], [7.932, 5.413, 24.164], [9.301, 5.413, 22.696], [6.631, 3.661, 23.802], [9.3, 8.915, 22.694], [8.717, 5.418, 20.507], [3.794, 1.944, 20.57], [3.763, 7.27, 18.586], [1.386, 7.163, 23.803], [6.638, 7.164, 23.794], [3.164, 2.327, 15.922], [7.874, 0.178, 22.213], [5.483, 1.916, 24.231], [-0.154, 1.897, 18.609], [7.832, 7.268, 20.076], [2.624, 3.656, 22.222], [1.289, 3.422, 18.272], [1.378, 0.166, 23.81], [9.116, 3.549, 18.514], [3.758, 8.971, 20.557], [6.257, 4.039, 19.044], [1.279, 0.97, 14.276], [5.1, 8.906, 18.927], [0.23, 1.914, 24.232], [5.153, 3.661, 22.418], [5.198, 1.924, 18.841], [2.375, 3.592, 20.114], [4.048, 5.414, 22.7], [-0.095, 3.661, 22.42], [5.493, 5.419, 24.223], [3.738, 3.562, 18.553], [9.1, 1.823, 20.482], [2.637, 7.166, 22.218], [5.152, 0.168, 22.418], [4.036, 1.915, 22.709], [1.306, 5.418, 20.016], [2.434, 0.192, 20.098], [3.833, 5.389, 20.518], [5.494, 8.912, 24.224], [1.195, 5.275, 16.488], [5.163, 7.166, 22.406], [8.899, 0.049, 18.392], [6.631, 0.167, 23.802], [6.296, 0.153, 18.676], [4.048, 8.916, 22.702], [-0.158, 8.934, 18.884], [2.674, 1.917, 24.191], [2.35, 7.216, 20.014], [7.875, 3.655, 22.214], [7.881, 3.546, 20.084], [0.241, 5.417, 24.227], [1.055, 0.076, 18.465], [2.682, 8.917, 24.174], [3.778, 0.272, 18.572], [-0.096, 0.168, 22.419], [2.623, 0.178, 22.224], [4.871, 5.458, 18.744], [1.098, 7.473, 18.248], [1.38, 3.661, 23.809], [7.925, 1.916, 24.182], [1.232, 8.915, 20.376], [-0.085, 7.165, 22.41], [6.027, 2.016, 16.982], [7.888, 7.166, 22.209], [7.704, 0.167, 20.119], [2.694, 4.002, 16.779], [9.098, 8.96, 20.554], [0.24, 8.911, 24.226], [6.259, 6.887, 18.91], [4.366, 5.237, 16.776], [1.279, 7.321, 15.478], [9.047, 7.342, 18.513], [2.044, 0.295, 16.292], [5.905, 3.434, 15.35], [7.19, 0.006, 16.598], [9.04, 6.518, 15.242], [1.242, 1.897, 20.252], [6.583, 8.916, 20.359], [8.142, 10.028, 10.774], [4.063, 4.165, 14.205], [0.876, 3.739, 13.821], [5.018, 7.48, 15.514], [2.913, 8.773, 15.834], [2.994, 2.22, 13.456], [6.517, 5.646, 15.104], [9.96, 2.143, 14.645], [6.588, 1.91, 20.324], [6.619, 9.936, 12.991], [-0.094, 5.438, 18.306], [-0.084, 1.681, 16.631]]}, "notes_on_the_results": {"known_limit": "Where our DFT code holds a lanthanide's 4f shell in the core, it uses pslibrary's PAW files with an added f projector. That projector was set by agreement with VASP, so a repeat in VASP isn't wholly independent. "}, "run_times": ["melt and quench of 2 cells with the learned potential PET-MAD, 64 runs (164 atoms): 3,372 to 6,911 s each on 4 vCPUs (AMD EPYC).", "r²SCAN relaxation in our DFT code, 128 runs (164 atoms): 130 to 1,704 s each on 16 vCPUs (AMD EPYC, Intel Xeon).", "HSE06 single point in our DFT code, 4 runs (164 atoms): 450 to 790 s each on 16 vCPUs (AMD EPYC)."]}